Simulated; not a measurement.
{"formula": "Cu2PdSi", "space_group": "I-4m2", "property": "optical response and colour of a metal", "method": {"name": "r²SCAN", "program": "dft", "known_error": "In our tests on 21 metals, its reflectance near 633 nm missed the measured one by 4 percentage points in the median, but by 19 to 28 in copper, TiN and AuAl₂, and in an earlier test by 38 in VN."}, "notes": ["The spectrum is that of independent particles, without local fields or spin–orbit coupling. The free electrons' damping isn't calculated, but taken as 0.1 eV. The transitions between bands are smeared by 0.1 eV, and their lifetimes, which would smooth peaks and dips, are left out.", "A reflectance is a flat surface's at normal incidence, and the colour is that of its mirror reflection in daylight. They and ε are means over polarisations. The film is free-standing and has that mean ε, and the sunlight is AM1.5G. The sphere is far smaller than the wavelength, and a value for a range is a mean over photon energy.", "r²SCAN puts the filled d bands of Cu too high, so any transitions from them begin too low, in a true metal by some tenths of an eV.", "The lowest plasmon is taken as the first energy at which ε₁ rises through zero with an ε₂ under 2, or under 5 if that zero is sharp. The strongest peak of energy loss can lie far higher. Over 8 eV ε₁ often grazes zero, so the plasmon can be many eV wide, and another zero could have counted. Its energy hasn't been tested against measurement."], "values": {"unscreened_plasma_energy_of_free_electrons_eV": 7.35, "least_unscreened_plasma_energy_over_polarisations_eV": 7.16, "polarisation_of_plasmon_and_onset": "none, as they are those of the mean ε", "lowest_plasmon_eV": 17.57, "interband_onset_eV": null, "reflectance_percent": {"450 nm": 46, "550 nm": 51, "633 nm": 55, "650 nm": 57}, "permittivity_at_633_nm": {"ε1": -5.0, "ε2": 10}, "interband_ε2": {"0.5 eV": 56, "0.75 eV": 26, "1 eV": 17, "1.25 eV": 11, "1.5 eV": 7.1, "2 eV": 9.9, "3 eV": 9.3, "5 eV": 7.5}, "plasmonic_quality_−ε1/ε2_at_633_nm": 0.49, "colour_CIELAB": {"L*": 77, "a*": 2, "b*": 5, "C*": 5}, "sunlight_absorbed_by_an_opaque_piece_percent": 31, "daylight_through_a_10_nm_film_percent": 37, "width_of_hyperbolic_range_eV": 0.0, "absorption_of_a_small_sphere_in_water_um2_per_um3": {"400 to 700 nm": 25, "700 to 1350 nm": 4.7}, "mean_interband_ε2_from_800_to_2500_nm": 21}, "structure": {"cell": {"a": 3.71, "c": 7.26}, "sites": [["Cu", "2a", 0, 0, 0], ["Cu", "2c", 0, 0.5, 0.25], ["Pd", "2b", 0, 0, 0.5], ["Si", "2d", 0, 0.5, 0.75]], "relaxed_in": "r²SCAN", "starting_structure": "a calculated one from the Alexandria database"}, "ground_state": {"method": "r²SCAN", "program": "dft", "energy_above_hull_meV_per_atom": 100, "magnetic_order": "none"}, "notes_on_the_results": {"notes": ["The free electrons' plasma energy is 7.35 eV (7.2 across c and 7.7 along c). The mean ε₁ first rises through zero at 3.97 eV, but with an ε₂ of 7.0 that is too damped to count as a plasmon. The lowest zero that is sharp, or has little loss, is the plasmon at 17.57 eV.", "Up to 8 eV, the mean ε₂ of the transitions between bands has local peaks of 56 at 0.5 eV and 10 at 2.2 eV. It is already over 1 at 0.3 eV, the lowest energy that is looked at, so no onset is given. A clear window, in which it stays under 1 just above the plasmon, is looked for only where the plasmon lies under 5 eV.", "At 633 nm, depending on the polarisation, it reflects 54% across c and 58% along c, a contrast of 5 points by the unrounded values.", "The absorption of a small sphere of it in water has no strong, clear peak between 0.5 and 5 eV, but rises to 49 μm² per μm³ by 5 eV. The sphere's plasmon needs ε₁ near −3.5 and a small ε₂.", "From 3.94 eV to 4.36 eV, ε₁ is negative for one polarisation and positive for another, and that is the widest of several such stretches. But to count as hyperbolic it has to be larger in size than ε₂ in both, and no such range is 0.05 eV wide. Within that stretch it comes nearest at 4.12 eV, where ε is 0.61 + 6.4i across c and −0.43 + 7.8i along c."]}, "run_times": {"this_property": ["r²SCAN single point with independent-particle optics (4 atoms, 1,152 k-points, 288-point k-mesh for the optics, 53 bands, k·p interpolation between the k-points): 44 s on 4 vCPUs (Intel Xeon)."]}}